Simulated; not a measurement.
{"formula": "MnSeO3", "space_group": "P2_1/c", "property": "surface energy and band edges", "of": {"face": "(0 1 0)", "termination": "Se (out of SeO), with half a plane of Mn2O4 at 0.28 Å, O (out of SeO) at 0.48 Å, O at 1.45 Å, Mn at 1.72 Å, O at 1.83 Å, SeO at 2.01 Å, SeO at 2.70 Å, O at 2.89 Å, Mn at 3.00 Å, O at 3.26 Å and SeO at 4.20 Å beneath it as cut"}, "method": {"name": "r²SCAN+U (U = 1.7 eV on Mn) on a slab, with HSE06 for the band edges that are marked so", "program": "dft", "known_error": "Magnets with a gap are untested, and on ten faces of other crystals ionisation energies were on average 0.8 eV too low in r²SCAN and 0.4 eV off in HSE06, and up to 1.7 and 1.1 too low. No slab in those tests had a U."}, "notes": ["The slab was started in the crystal's magnetic order, and no other was tried at the face.", "The band edges are the crystal's own, and leave out the face's states in the gap.", "The moments are sizes, for each element's outermost atoms, however deep those lie. Each is within a sphere whose radius is about 0.4 of its atom's shortest bond, so a change in that bond at the face changes the value by that alone.", "The cut isn't flat, but goes round some atoms.", "The cut breaks 8.4 Mn–O (2.14 to 2.32 Å) bonds per nm², for the two new faces together.", "With a U, the d or f electrons at a face may have several states, and no other was sought.", "The slab is bare and stoichiometric. A learned potential (PET-OMat) chose its cut and starting positions, from which r²SCAN+U relaxed it, with its middle held. A reconstruction may have been missed.", "The remaining notes are on the crystal's structure and ground state.", "A real form can lie above another if it is made at high pressure or temperature. DFT can also misrank two forms, as r²SCAN puts rutile above anatase, and hcp Co above bcc.", "In our tests on oxides, the gap in r²SCAN with a U missed measured ones by 0.5 eV on average, and was about as often too wide as too narrow.", "r²SCAN+U can choose the wrong magnetic order, or give one to a crystal that really has none."], "caution": "Some of these results are doubtful; see the notes after them.", "values": {"surface_energy_J_per_m2": 0.37, "ionisation_energy_eV": 6.03, "electron_affinity_eV": 2.27, "ionisation_energy_hse06_eV": 6.65, "electron_affinity_hse06_eV": 1.91, "gap_at_face_eV": 3.51, "filled_surface_states_above_valence_top_eV": 0.24, "tensile_surface_stress_averaged_over_directions_N_per_m": 0.0, "outer_atoms_move_out_from_slab_middle_A": {"Se": -0.3}, "moment_within_spheres_of_topmost_atoms_μB": {"Mn": 4.12}, "their_moment_within_spheres_in_the_crystal_μB": {"Mn": 4.15}}, "structure": {"cell": {"a": 5.269, "b": 8.353, "c": 13.798, "beta": 98.89}, "sites": [["Mn", "4e", 0.0298, 0.2343, 0.2508], ["Mn", "4e", 0.4193, 0.0767, 0.6021], ["Se", "4e", 0.1331, 0.7177, 0.5034], ["Se", "4e", 0.4854, 0.5376, 0.3144], ["O", "4e", 0.0136, 0.2403, 0.8986], ["O", "4e", 0.1157, 0.2474, 0.091], ["O", "4e", 0.2291, 0.0446, 0.7406], ["O", "4e", 0.3087, 0.6082, 0.0016], ["O", "4e", 0.3302, 0.0633, 0.2756], ["O", "4e", 0.3567, 0.7244, 0.322]], "relaxed_in": "r²SCAN+U (U = 1.7 eV on Mn)", "starting_structure": "a measured one from the Crystallography Open Database", "slab": {"atoms": 120, "thickness_A": 25.1, "surface_cell": {"a": 5.27, "b": 13.8, "gamma": 81.1}}}, "ground_state": {"method": "r²SCAN+U", "program": "dft", "energy_above_hull_meV_per_atom": 6, "magnetic_order": "antiferromagnetic"}, "notes_on_the_results": {"notes": ["Relaxing moves O atoms by up to 1.6 Å, so the values are of a face that has rearranged, and may no longer end as it was cut.", "The remaining notes are on the crystal's structure and ground state.", "The crystal lies 6 meV per atom above another structure of this formula, a measured one (COD 7008301) in space group P2_1/c too but with its atoms arranged differently."]}, "run_times": {"this_property": ["The learned potential PET-OMat, first guess at the structure, which DFT may not use (40 atoms): 13 s on 4 vCPUs (AMD EPYC).", "The learned potential PET-OMat, screening and relaxations of candidate slabs, 4 runs: from 3.3 min (at most 96 atoms, 1 face) to 25 min (at most 200 atoms, 11 faces) on 16 vCPUs, summing to 37 min.", "r²SCAN+U relaxation in a fixed cell, 6 runs (spin-polarised, cell with vacuum): from 61 s (40 atoms, 8 k-points, 6 steps) to 7.5 min (120 atoms, 8 k-points, 8 steps) on 16 vCPUs (AMD EPYC), summing to 21 min.", "r²SCAN+U single point, 13 runs (spin-polarised): from 24 s (40 atoms, 6 k-points, cell with vacuum) to 3.3 min (120 atoms, 8 k-points, cell with vacuum) on 16 vCPUs, summing to 16 min.", "r²SCAN+U single point with band energies, 5 runs (spin-polarised): from 23 s (40 atoms, 18 k-points, bands at 1 k-point) to 11 min (120 atoms, 8 k-points, bands at 22 k-points, cell with vacuum) on 16 vCPUs (AMD EPYC), summing to 24 min.", "HSE06 single point (40 atoms, 18 k-points, spin-polarised): 73 s on 32 vCPUs (AMD EPYC).", "HSE06 single point, 3 runs (spin-polarised, cell with vacuum): from 2.7 min (40 atoms, 6 k-points) to 5.5 min (80 atoms, 3 k-points) on 16 vCPUs, summing to 13 min.", "Together these used 30 vCPU-hours.", "These runs were for 3 cuts of its faces together."]}}